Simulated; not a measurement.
{"series": "MoF6* + H* → MoF5* + HF*, on the clean faces of conductors", "what_changes": "the face", "about": "These values are gathered from the members' own records, and the series may have further members that aren't given here. A pair of members is compared in the methods that have both. The methods disagree on it if two put it in opposite orders, each by more than any stated margin, and it's otherwise too close to tell if one is within that margin. Signs are counted likewise. A percentage is null where the mean size is within the margin. Agreement between methods doesn't show that they're right.", "quantities": [{"quantity": "the reaction's energy, in eV", "methods_and_checks": ["Plane-wave PAW DFT. rev-vdW-DF2 made the structures and vibrations, from starts that learned potentials proposed, and r²SCAN+rVV10, optB88-vdW and RPBE are single points on those structures. optB88-vdW is close kin to rev-vdW-DF2, so their agreement shows little, and RPBE has no dispersion, so it binds large fragments too weakly. A star marks what is adsorbed. Each fragment is alone in its cell on a clean face, where a film that grows is crowded and rough. Energies are electronic, with no zero-point energy unless they say so. Against 9 binding energies of H, O and small molecules on Ru, Rh and Ir, derived from measurements, the mean absolute error was 0.33 eV (29% of the mean size) in rev-vdW-DF2, 0.49 (43%) in r²SCAN+rVV10, 0.33 (29%) in optB88-vdW and 0.29 (25%) in RPBE. In rev-vdW-DF2, all of them were too strong. RPBE's error is mostly that of NH₃ and two alkanes, which it binds too weakly or not at all. In rev-vdW-DF2, 7 differences between them of over 0.2 eV (0.61 on average) were 25% off, and 100% had the right sign. So rev-vdW-DF2 missed our pass mark (0.2 eV and 25%, with differences under 50% off and 85% right in sign). Trends between faces are barely tested. No measured case had a halogen, a precursor or a large ligand, or was on Mo or a compound. In all 26 whole reactions that were checked against tabulated enthalpies (of metal halides, carbonyls and RuO₄), all four methods put the way from the gaseous precursor to the film too far uphill, by a mean 1.6 to 1.9 eV a molecule (47% to 57% of the mean size). Their spread doesn't show this error, and how it's shared among the steps is unknown."], "members": [{"member": "Mo(110)", "note": "MoF6* is taken as it lands from the gas, with no full bond from its Mo to the slab. A form with one may be much lower, and may be the one in which it lands on another face. ", "rev-vdW-DF2": -0.2, "r²SCAN+rVV10": -0.05, "optB88-vdW": -0.08, "RPBE": -0.16}, {"member": "Mo(111)", "note": "MoF6* is taken as it lands from the gas, with no full bond from its Mo to the slab. A form with one may be much lower, and may be the one in which it lands on another face.", "rev-vdW-DF2": -0.85, "r²SCAN+rVV10": -0.84, "optB88-vdW": -0.62, "RPBE": -0.18}, {"member": "Mo₃Si(110)", "note": "MoF6* is taken as it lands from the gas, with no full bond from its Mo to the slab. A form with one may be much lower, and may be the one in which it lands on another face.", "rev-vdW-DF2": -0.26, "r²SCAN+rVV10": -0.01, "optB88-vdW": -0.08, "RPBE": 0.16}, {"member": "Mo₅Si₃(110)", "note": "MoF6* is taken as it lands from the gas, with no full bond from its Mo to the slab. A form with one may be much lower, and may be the one in which it lands on another face.", "rev-vdW-DF2": 0.08, "r²SCAN+rVV10": 0.47, "optB88-vdW": 0.18, "RPBE": 0.45}, {"member": "hexagonal MoSi₂(10-11)", "note": "MoF6* is taken as it lands from the gas, with no full bond from its Mo to the slab. A form with one may be much lower, and may be the one in which it lands on another face. MoF6* moves an atom of the slab by 1.3 Å, so it doesn't simply lie on the face as that was cut. MoF5* moves an atom of the slab by 1.09 Å, so it doesn't simply lie on the face as that was cut.", "rev-vdW-DF2": 0.51, "r²SCAN+rVV10": 0.7, "optB88-vdW": 0.69, "RPBE": 0.72}, {"member": "tetragonal MoSi₂(110)", "note": "MoF6* is taken as it lands from the gas, with no full bond from its Mo to the slab. A form with one may be much lower, and may be the one in which it lands on another face.", "rev-vdW-DF2": -0.88, "r²SCAN+rVV10": -0.66, "optB88-vdW": -0.67, "RPBE": -0.52}, {"member": "tetragonal MoSi₂(112)", "note": "MoF6* is taken as it lands from the gas, with no full bond from its Mo to the slab. A form with one may be much lower, and may be the one in which it lands on another face.", "rev-vdW-DF2": 0.79, "r²SCAN+rVV10": 0.76, "optB88-vdW": 0.91, "RPBE": 1.04}, {"member": "β-Mo₂N(001)", "note": "MoF6* is taken as it lands from the gas, with no full bond from its Mo to the slab. A form with one may be much lower, and may be the one in which it lands on another face. MoF6* has a moment in r²SCAN+rVV10 that differs from rev-vdW-DF2's by over 2 μB, so that energy may include the slab's own magnetism. MoF5* has a moment in r²SCAN+rVV10 that differs from rev-vdW-DF2's by over 2 μB, so that energy may include the slab's own magnetism.", "rev-vdW-DF2": -0.84, "r²SCAN+rVV10": -0.76, "optB88-vdW": -0.75, "RPBE": -0.77}]}, {"quantity": "the barrier, as the rise from the reactants to the highest of them, the top and the products, in eV"}]}